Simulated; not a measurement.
{"formula": "TlGdW2O8", "space_group": "P-3m1", "property": "band gap", "method": {"name": "HSE06, without phonons or spin–orbit coupling, but for the values that name the coupling", "program": "dft", "known_error": "In our tests on 35 oxides of early transition metals to which it gave over 4 eV, HSE06's gap was always wider than the measured one, mostly an edge of absorption, by 1.0 eV on average."}, "notes": ["The least direct gap is taken within one spin.", "That is with the moments along c, and is only an estimate, since a magnet's band edges may be other states in the two methods.", "The remaining notes are on the crystal's structure and ground state.", "r²SCAN can choose the wrong magnetic order, or give one to a crystal that really has none."], "caution": "The crystal's structure or ground state is in some doubt; see the notes after the results.", "values": {"band_gap_eV": 5.71, "gap_type": "indirect, but nearly direct", "valence_top_at": "A", "conduction_bottom_at": "Γ", "least_direct_gap_eV": 5.73, "least_direct_gap_at": "A", "band_gap_with_spin_orbit_eV": 5.59}, "structure": {"cell": {"a": 6.037, "c": 7.583}, "sites": [["Tl", "1a", 0, 0, 0], ["Gd", "1b", 0, 0, 0.5], ["W", "2d", "1/3", "2/3", 0.236], ["O", "2d", "1/3", "2/3", 1.0069], ["O", "6i", 0.1714, 0.8286, 0.3134]], "relaxed_in": "r²SCAN", "starting_structure": "a calculated one from the Open Quantum Materials Database"}, "ground_state": {"method": "r²SCAN", "program": "dft", "energy_above_hull_meV_per_atom": 72, "band_gap_eV": 4.82, "band_gap_with_spin_orbit_eV": 4.7, "magnetic_order": "ferromagnetic", "kind_of_order_is_decided_in_this_method": false}, "notes_on_the_results": {"notes": ["Both edges belong to the majority spin.", "The gap with spin–orbit coupling is HSE06's, less the 0.12 eV that the coupling takes from the gap in r²SCAN on this structure.", "The remaining notes are on the crystal's structure and ground state.", "The crystal lies 72 meV per atom above another structure of this formula, one from the Materials Project in space group C2/c.", "The magnetic order is undecided, since the lowest states are too close to rank with confidence.", "The gap depends on the order: in r²SCAN and on the same k-points, another state, with opposed spins and no net moment, has a gap that is 0.09 eV wider."]}, "run_times": {"this_property": ["HSE06 single point with band energies (12 atoms, 18 k-points, bands at 2 k-points, spin-polarised): 22 s on 16 vCPUs (Intel Xeon)."]}}